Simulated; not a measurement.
{"formula": "Rb2LiMoF6", "space_group": "Fm-3m", "property": "electric field gradients and quadrupole couplings", "method": {"name": "r²SCAN+U (U = 2.7 eV on Mo)", "program": "dft", "known_error": "In our tests on 74 crystals, none a known magnet or with a U, 83 quadrupole couplings lay typically 10% from the measured ones, but small ones can be far off, and in four salts with nearly degenerate d orbitals Fe's Mössbauer splittings were mostly 1.6 to 3 times too large."}, "notes": ["The gradients are for atoms at rest. Vzz is the tensor's principal value of largest size.", "The gradients are those of the magnetic state, whose order, uneven filling of the orbitals or slight distortion can give a site a gradient or an asymmetry that the structure's symmetry forbids. Where it makes a site's atoms differ, the largest is given.", "The remaining notes are on the crystal's structure and ground state.", "The gap in r²SCAN+U may be too narrow, but a U on Mo or W can also open a gap in a crystal that is really a metal.", "r²SCAN+U can choose the wrong magnetic order, or give one to a crystal that really has none."], "caution": "The crystal's structure or ground state is in some doubt; see the notes after the results.", "values": {"sites": {"Rb": {"Vzz_1e21_V_per_m2": 0.0}, "Li": {"Vzz_1e21_V_per_m2": 0.0}, "Mo": {"Vzz_1e21_V_per_m2": 0.0}, "F": {"Vzz_1e21_V_per_m2": 8.0, "asymmetry": 0.0, "Vzz_axis": "along ⟨100⟩ (along its bonds to Li and Mo)"}}}, "structure": {"cell": {"a": 8.342}, "sites": [["Rb", "8c", 0.25, 0.25, 0.25], ["Li", "4a", 0, 0, 0], ["Mo", "4b", 0.5, 0.5, 0.5], ["F", "24e", 0.2518, 0, 0]], "relaxed_in": "r²SCAN+U (U = 2.7 eV on Mo)", "starting_structure": "a calculated one from the Materials Project"}, "ground_state": {"method": "r²SCAN+U", "program": "dft", "energy_above_hull_meV_per_atom": 0, "magnetic_order": "antiferromagnetic", "kind_of_order_is_decided_in_this_method": false}, "notes_on_the_results": {"notes": ["Among the atoms of F, Vzz lies along 3 different directions.", "By Löwdin's projections, F's p orbital along the axis of Vzz holds 1.83 electrons, and the two across it 1.95 each on average. These counts move charge from anions to cations, so they compare only between sites with like neighbours, and to about 0.03 electron. In our tests an imbalance of under 0.2 electron followed the gradient poorly.", "The remaining notes are on the crystal's structure and ground state.", "The magnetic order is undecided, since the lowest states are too close to rank with confidence."]}, "run_times": {"this_property": ["r²SCAN+U single point with electric field gradients (20 atoms, 216 k-points, spin-polarised): 22 s on 16 vCPUs (Intel Xeon).", "r²SCAN+U single point (20 atoms, 216 k-points, spin-polarised): 27 s on 16 vCPUs (Intel Xeon).", "Together these used 13 vCPU-minutes."]}}